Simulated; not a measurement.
{"formula": "BaAlGe3", "space_group": "Fmm2", "property": "electric field gradients and quadrupole couplings", "method": {"name": "r²SCAN", "program": "dft", "known_error": "In our tests on 74 crystals, 83 quadrupole couplings of various elements lay typically 10% from the measured ones, and within 25% four times in five, though small ones can be far off."}, "notes": ["The gradients are for atoms at rest. Vzz is the tensor's principal value of largest size. A coupling is the size of eQVzz/h, for the isotope's tabulated quadrupole moment Q (Stone, IAEA, INDC(NDS)-0833, 2021). A site's number counts its element's sites in the structure's order."], "caution": "Some of these results are doubtful; see the notes after them.", "structure": {"cell": {"a": 6.849, "b": 6.951, "c": 9.78}, "sites": [["Ba", "4a", 0, 0, 0], ["Al", "4a", 0, 0, 0.362], ["Ge", "4a", 0, 0, 0.6315], ["Ge", "8b", 0.25, 0.25, 0.2486]], "relaxed_in": "r²SCAN", "starting_structure": "a calculated one from the Alexandria database"}, "values": {"sites": {"Ba": {"Vzz_1e21_V_per_m2": -2.71, "asymmetry": 0.28, "isotope": "137Ba", "quadrupole_coupling_size_MHz": 15.4, "highest_NQR_line_MHz": 7.82}, "Al": {"Vzz_1e21_V_per_m2": -0.11, "asymmetry": 0.81, "Vzz_axis": "along a", "isotope": "27Al", "quadrupole_coupling_size_MHz": 0.399, "highest_NQR_line_MHz": 0.109}, "Ge1": {"Vzz_1e21_V_per_m2": -8.02, "asymmetry": 0.08, "isotope": "73Ge", "quadrupole_coupling_size_MHz": 38.0, "highest_NQR_line_MHz": 6.33}, "Ge2": {"Vzz_1e21_V_per_m2": 11.4, "asymmetry": 0.7, "isotope": "73Ge", "quadrupole_coupling_size_MHz": 53.9, "highest_NQR_line_MHz": 8.62}}}, "ground_state": {"method": "r²SCAN", "program": "dft", "energy_above_hull_meV_per_atom": 103, "magnetic_order": "none"}, "notes_on_the_results": {"notes": ["At Al, a coarser mesh of k-points changes the gradient by 10%.", "By Löwdin's projections, Al's p orbital along the axis of Vzz holds 0.68 electrons, and the two across it 0.67 each on average. These counts move charge from anions to cations, so they compare only between sites with like neighbours, and to about 0.03 electron. In our tests an imbalance of under 0.2 electron followed the gradient poorly.", "At Ba, Ge1 and Ge2, a coarser mesh of k-points may change the gradient by up to a quarter, or by 0.04 × 10²¹ V/m² where it is small.", "Where the asymmetry is near 1, Vzz's sign and axis say little."]}, "run_times": {"this_property": ["r²SCAN single point with electric field gradients (5 atoms, 3,456 k-points): 20 s on 16 vCPUs (AMD EPYC).", "r²SCAN single point with electric field gradients (5 atoms, 1,600 k-points): 28 s on 4 vCPUs (AMD EPYC).", "r²SCAN single point (5 atoms, 768 k-points): 20 s on 4 vCPUs (AMD EPYC).", "Together these used 8.5 vCPU-minutes."]}}